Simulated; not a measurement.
{"formula": "GaSbS3", "space_group": "Pnma", "property": "Mössbauer parameters", "of": {"nucleus": "121Sb"}, "method": {"name": "r²SCAN+rVV10", "program": "dft", "known_error": "In our tests its isomer shifts missed 16 measured ones by 0.5 mm/s on average, and its quadrupole couplings missed 83 measured ones of various elements, three of them Sb's, by 10% in the median."}, "notes": ["The parameters are for atoms at rest. Velocities are for the γ ray of 37.13 keV. The coupling is eQVzz, for the ground level's tabulated quadrupole moment Q of −543 mb (Stone, IAEA, INDC(NDS)-0833, 2021).", "The isomer shift is against InSb, from the density at the nucleus by a straight line that is fitted to the measured shifts of 16 sites. In our tests that line put InSb itself at +0.47 mm/s, and not at zero. How well it ranks similar crystals hasn't been tested.", "Spin–orbit coupling is left out, which can move the gradients at and beside Sb. In our tests it moved some heavy elements' by next to nothing, and Bi's in Bi₂Se₃ by over half.", "The remaining notes are on the crystal's structure and ground state.", "The gap in r²SCAN+rVV10 is typically 20 to 30% too narrow, by our tests."], "values": {"sites": {"Sb": {"isomer_shift_mm_per_s": -5.98, "quadrupole_coupling_mm_per_s": 10.92, "Vzz_1e21_V_per_m2": -24.9, "asymmetry": 0.09, "Vzz_axis": "towards a neighbouring S"}}}, "structure": {"cell": {"a": 9.093, "b": 3.841, "c": 13.016}, "sites": [["Ga", "4c", 0.0933, 0.25, 0.0738], ["Sb", "4c", 0.0237, 0.25, 0.6284], ["S", "4c", 0.0529, 0.25, 0.8974], ["S", "4c", 0.148, 0.25, 0.462], ["S", "4c", 0.277, 0.25, 0.1863]], "relaxed_in": "r²SCAN+rVV10", "starting_structure": "a guess, made by putting other elements into another crystal's structure, and relaxing or resizing it with learned potentials"}, "ground_state": {"method": "r²SCAN+rVV10", "program": "dft", "energy_above_hull_meV_per_atom": 33, "magnetic_order": "none"}, "notes_on_the_results": {"notes": ["By Löwdin's projections, Sb's valence shell holds 1.85 s and 2.37 p electrons, of which the p orbital along the axis of Vzz holds 0.89 electrons, and the two across it 0.74 each on average. These counts move charge from anions to cations, so they compare only between sites with like neighbours, and to about 0.03 electron. In our tests an imbalance of under 0.2 electron followed the gradient poorly. In a few test crystals an s electron was worth about −19 mm/s of shift, and a p electron +1."]}, "run_times": {"this_property": ["r²SCAN+rVV10 single point with electric field gradients (20 atoms, 84 k-points): 12 s on 16 vCPUs (AMD EPYC).", "r²SCAN+rVV10 single point (20 atoms, 84 k-points): 17 s on 16 vCPUs (AMD EPYC).", "Together these used 7.7 vCPU-minutes."]}}